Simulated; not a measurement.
{"formula": "CoS2", "space_group": "C2/m", "property": "altermagnetism and spin splitting", "method": {"name": "r²SCAN", "program": "dft", "known_error": "Its classing of a given order agreed with a second analysis for all 137 antiferromagnets in our tests, so it is as sure as the calculated order and structure."}, "notes": ["The remaining notes are on the crystal's structure and ground state.", "Without a U, r²SCAN can turn an insulating sulfide or selenide with moments into a metal, as r²SCAN did GaV₄S₈ in our tests, though most such metals had no gap in HSE06 either.", "r²SCAN can give a metal moments that are too large, or that the real one lacks, and can choose the wrong order."], "caution": "The crystal's structure or ground state is in some doubt; see the notes after the results.", "structure": {"cell": {"a": 16.799, "b": 3.358, "c": 4.553, "beta": 90.03}, "sites": [["Co", "2a", 0, 0, 0], ["Co", "4i", 0.3414, 0, 0.4745], ["S", "4i", 0.1213, 0, 0.809], ["S", "4i", 0.2147, 0, 0.2692], ["S", "4i", 0.4595, 0, 0.6911]], "relaxed_in": "r²SCAN", "starting_structure": "a calculated one from the Alexandria database"}, "values": {"is_altermagnet": false, "largest_spin_moment_within_a_sphere_μB": 0.59}, "measured": ["Measured on CoS2 (pyrite type, Pa-3): ordered moment 0.882 μB (single crystal, for Co, 20 K, unpolarised neutron diffraction).", "Measured on CoS2 (pyrite, Pa-3): ordered moment 0.9 μB (for Co, 2 K).", "Measured on CoS2 (pyrite type, Pa-3): ordered moment 0.9 μB (for Co, neutron diffraction and NMR)."], "ground_state": {"method": "r²SCAN", "program": "dft", "energy_above_hull_meV_per_atom": 50, "magnetic_order": "antiferromagnetic", "kind_of_order_is_decided_in_this_method": false}, "notes_on_the_results": {"notes": ["In the calculated order, spins are parallel out to 8.11 Å, and opposed in all of the Co1–Co1 pairs at 8.57 Å and in none at 9.11 Å. An element's sites are numbered as they come in the structure. The real crystal's pattern can be another.", "It isn't an altermagnet, since a translation takes one spin's atoms to the other's, which makes the two spins' bands the same at every k-point. None of the orders that were searched is one.", "The remaining notes are on the crystal's structure and ground state.", "The crystal lies 50 meV per atom above another structure of this formula, a measured one (COD 9007682) in space group Pa-3.", "The magnetic order is undecided, since the lowest states are too close to rank with confidence."]}}